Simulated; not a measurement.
{"formula": "Hf3PtAu2Zn3", "space_group": "P-62m", "property": "optical response and colour of a metal", "method": {"name": "r²SCAN", "program": "dft", "known_error": "In our tests on 21 metals, its reflectance near 633 nm missed the measured one by 4 percentage points in the median, but by 19 to 28 in copper, TiN and AuAl₂, and in an earlier test by 38 in VN."}, "notes": ["The spectrum is that of independent particles, without local fields or spin–orbit coupling. The free electrons' damping isn't calculated, but taken as 0.1 eV. The transitions between bands are smeared by 0.1 eV, and their lifetimes, which would smooth peaks and dips, are left out.", "A reflectance is a flat surface's at normal incidence, and the colour is that of its mirror reflection in daylight. They and ε are means over polarisations. The film is free-standing and has that mean ε, and the sunlight is AM1.5G. The sphere is far smaller than the wavelength, and a value for a range is a mean over photon energy.", "r²SCAN puts the filled d bands of Au too high, so any transitions from them begin too low, in a true metal by some tenths of an eV.", "The lowest plasmon is taken as the first energy at which ε₁ rises through zero with an ε₂ under 2, or under 5 if that zero is sharp. The strongest peak of energy loss can lie far higher. Over 8 eV ε₁ often grazes zero, so the plasmon can be many eV wide, and another zero could have counted. Its energy hasn't been tested against measurement."], "values": {"unscreened_plasma_energy_of_free_electrons_eV": 3.45, "least_unscreened_plasma_energy_over_polarisations_eV": 1.87, "polarisation_of_plasmon_and_onset": "along c", "lowest_plasmon_eV": 14.18, "interband_onset_eV": null, "reflectance_percent": {"450 nm": 53, "550 nm": 55, "633 nm": 53, "650 nm": 53}, "permittivity_at_633_nm": {"ε1": 6.2, "ε2": 25}, "interband_ε2": {"0.5 eV": 50, "0.75 eV": 42, "1 eV": 24, "1.25 eV": 18, "1.5 eV": 17, "2 eV": 25, "3 eV": 10, "5 eV": 9.4}, "colour_CIELAB": {"L*": 79, "a*": -4, "b*": 2, "C*": 4}, "sunlight_absorbed_by_an_opaque_piece_percent": 45, "daylight_through_a_10_nm_film_percent": 19, "width_of_hyperbolic_range_eV": 0.0, "absorption_of_a_small_sphere_in_water_um2_per_um3": {"400 to 700 nm": 16, "700 to 1350 nm": 5.7}, "mean_interband_ε2_from_800_to_2500_nm": 29}, "structure": {"cell": {"a": 7.099, "c": 3.63}, "sites": [["Hf", "3f", 0.3918, 0, 0], ["Pt", "1a", 0, 0, 0], ["Au", "2d", "1/3", "2/3", 0.5], ["Zn", "3g", 0.7379, 0, 0.5]], "relaxed_in": "r²SCAN", "starting_structure": "a calculated one from the Open Quantum Materials Database"}, "ground_state": {"method": "r²SCAN", "program": "dft", "energy_above_hull_meV_per_atom": 40, "magnetic_order": "none"}, "notes_on_the_results": {"notes": ["The free electrons' plasma energy is 3.45 eV (1.9 across c and 5.4 along c). The plasmon is given for light polarised along c, where the crystal conducts best. That polarisation's ε₁ first rises through zero at 1.47 eV, but with an ε₂ of 17 that is too damped to count as a plasmon. The lowest zero that is sharp, or has little loss, is the plasmon at 14.18 eV.", "Up to 8 eV, the mean ε₂ of the transitions between bands has a local peak of 25 at 2.0 eV. For light polarised along c, the ε₂ of the transitions between bands is already over 1 at 0.3 eV, the lowest energy that is looked at, so no onset is given. A clear window, in which it stays under 1 just above the plasmon, is looked for only where the plasmon lies under 5 eV.", "At 633 nm, by axis, ε is 7.9 + 31i across c and 3.0 + 15i along c. Depending on the polarisation, it reflects 57% across c and 46% along c, a contrast of 11 points.", "Between 0.5 and 5 eV, a small sphere of it in water absorbs with its most prominent peak at 4.52 eV, where its cross-section for each volume is 46 μm² per μm³ and ε is 0.76 + 7.9i for the polarisation that absorbs most. The sphere's plasmon needs ε₁ near −3.5 and a small ε₂.", "From 4.77 eV to 5.22 eV, ε₁ is negative for one polarisation and positive for another, and that is the widest of several such stretches. But to count as hyperbolic it has to be larger in size than ε₂ in both, and no such range is 0.05 eV wide. Within that stretch it comes nearest at 4.92 eV, where ε is 1.9 + 9.2i across c and −1.9 + 10i along c."]}, "run_times": {"this_property": ["r²SCAN single point with independent-particle optics (9 atoms, 432 k-points, 154 bands, k·p interpolation between the k-points): 1.9 min on 4 vCPUs (AMD EPYC)."]}}